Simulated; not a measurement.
{"formula": "TiNiPt2", "space_group": "I4/mmm", "property": "plasma frequency and Fermi velocity", "method": {"name": "r²SCAN", "program": "The DFT code and BoltzTraP2 26.3.1", "known_error": "In our tests on 28 metals, its plasma frequencies missed the measured ones by 13% in the median and were mostly too high, most of all in the magnets Fe and FeSn, at 1.7 and 2.6 times the measured."}, "notes": ["BoltzTraP2 interpolated the bands from 301 irreducible k-points. The sums over the Fermi surface are at 300 K, without spin–orbit coupling. The plasma frequency is Drude's, unscreened. All electrons are taken to have one mean free path λ, which isn't calculated. Correlations that make electrons heavier are left out."], "structure": {"cell": {"a": 3.856, "c": 7.517}, "sites": [["Ti", "2a", 0, 0, 0], ["Ni", "2b", 0, 0, 0.5], ["Pt", "4d", 0, 0.5, 0.25]], "relaxed_in": "r²SCAN", "starting_structure": "a calculated one from the Alexandria database"}, "values": {"plasma_frequency_eV": 4.02, "rms_fermi_velocity_1e5_m_per_s": 4.03, "resistivity_times_mean_free_path_1e-16_ohm_m2": 13.8, "lowest_plasma_frequency_eV": 3.72, "highest_plasma_frequency_eV": 4.56, "resistivity_times_mean_free_path_along_best_axis_1e-16_ohm_m2": 10.9, "resistivity_times_mean_free_path_along_worst_axis_1e-16_ohm_m2": 16.0}, "ground_state": {"method": "r²SCAN", "program": "dft", "energy_above_hull_meV_per_atom": 19, "magnetic_order": "none"}, "notes_on_the_results": {"notes": ["The plasma frequency is 3.72 eV in the ab plane and 4.56 along c, with a root mean square of 4.02. On their own k-mesh, these sums have 0.53 states per eV and atom at the Fermi level.", "The resistivity times λ is 16.0 × 10⁻¹⁶ Ω m² in the ab plane and 10.9 along c, with a harmonic mean of 13.8.", "The remaining notes are on the crystal's structure and ground state.", "The crystal lies 19 meV per atom above another structure of this formula, one from Alexandria in space group P4/mmm."]}, "run_times": {"this_property": ["r²SCAN single point with band energies, 3 runs (4 atoms, 800 k-points): from 8 s (bands at 163 k-points) to 14 s (bands at 320 k-points) on 4 vCPUs, summing to 31 s.", "BoltzTraP2, band interpolation and Boltzmann transport, 2 runs (4 atoms, 4 bands): 5 s (301 irreducible k-points) and 6 s (163 irreducible k-points) on 4 vCPUs (AMD EPYC).", "Together these used 2.8 vCPU-minutes."]}}